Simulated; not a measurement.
{"formula": "LaNiPtGa2", "space_group": "P4/nmm", "property": "surface energy and work function", "of": {"face": "(0 0 1)", "terminations": ["Ga, with 2 Ni at 1.03 Å beneath it as cut", "La, with Pt at 1.21 Å beneath it as cut"]}, "method": {"name": "r²SCAN on a slab", "program": "dft", "known_error": "In our r²SCAN tests, work functions were 0.2 eV too low on average and up to 0.7 (37 faces of 16 crystals), and five elements' mean surface energies within 21% of measurement; compounds' are untested."}, "notes": ["The slab has no spin, so any moment that Ni would take up at the face is left out.", "The surface stress is rough: in our test on one face of a metal, it went from 0.8 to 1.9 N/m with the mesh and the thickness.", "The cut breaks 26.4 La–Ga (3.34 to 3.38 Å), 21.2 La–Ni (3.20 Å) and 5.3 Pt–Ga (2.52 Å) bonds per nm², for the two new faces together.", "The slab's two sides differ, so its energy and stress are their means, and any pair of numbers is in the order of the terminations.", "The slab is bare and stoichiometric. A learned potential (PET-OMat) chose its cut and starting positions, from which r²SCAN relaxed it, with its middle held. A reconstruction may have been missed, and no other thickness was tried.", "The values leave out spin–orbit coupling."], "values": {"mean_surface_energy_J_per_m2": 1.33, "work_function_eV": [4.58, 2.09], "mean_tensile_surface_stress_averaged_over_directions_N_per_m": 1.6, "outer_atoms_move_out_from_slab_middle_A": [{"Ga": -0.09}, {"La": -0.25}]}, "structure": {"origin_choice": 2, "cell": {"a": 4.348, "c": 9.801}, "sites": [["La", "2c", 0.25, 0.25, 0.2393], ["Ni", "2a", 0.75, 0.25, 0], ["Pt", "2c", 0.25, 0.25, 0.6375], ["Ga", "2b", 0.75, 0.25, 0.5], ["Ga", "2c", 0.25, 0.25, 0.8949]], "relaxed_in": "r²SCAN", "starting_structure": "a calculated one from the Open Quantum Materials Database", "slab": {"atoms": 20, "thickness_A": 19.6, "surface_cell": {"a": 4.35, "b": 4.35, "gamma": 90.0}}}, "ground_state": {"method": "r²SCAN", "program": "dft", "energy_above_hull_meV_per_atom": 8, "magnetic_order": "none"}, "notes_on_the_results": {"notes": ["Another cut of this face gives 1.41 J/m², as the mean of its two sides."]}, "run_times": {"this_property": ["The learned potential PET-OMat, first guess at the structure, which DFT may not use (10 atoms): 11 s on 4 vCPUs (Intel Xeon).", "The learned potential PET-OMat, screening and relaxations of candidate slabs, 3 runs (at most 112 atoms): from 56 s (1 face) to 5.8 min (13 faces) on 16 vCPUs, summing to 7.8 min.", "r²SCAN relaxation in a fixed cell, 4 runs (cell with vacuum): from 33 s (20 atoms, 81 k-points, 4 steps) to 2.5 min (40 atoms, 27 k-points, 5 steps) on 16 vCPUs (Intel Xeon), summing to 5.0 min.", "r²SCAN single point, 8 runs: from 19 s (10 atoms, 1,183 k-points) to 69 s (40 atoms, 52 k-points, cell with vacuum) on 16 vCPUs (Intel Xeon), summing to 5.3 min.", "Together these used 4.9 vCPU-hours.", "These runs were for 4 cuts of its faces together."]}}